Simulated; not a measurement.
{"series": "Knocking Al, kicked with any ligands of its own, off bare Al(111), along the normal, after a modification (3 in the cell, or 3.6 per nm²)", "what_changes": "the modifier, and with it the site", "about": "These values are gathered from the members' own records, and the series may have further members that aren't given here. A pair of members is compared in the methods that have both. The methods disagree on it if two put it in opposite orders, each by more than any stated margin, and it's otherwise too close to tell if one is within that margin. Signs are counted likewise. A percentage is null where the mean size is within the margin. Agreement between methods doesn't show that they're right.", "quantities": [{"quantity": "the least kick that takes it off, in eV", "methods_and_checks": ["Molecular dynamics in r²SCAN in VASP, on few k-points, with each threshold found to within 3%. Where surfaces are compared, each has one site, chosen for its few bonds to the host, and beside a foreign atom if any is. It needn't be the easiest site. A group's atoms all get the same velocity, and the threshold for a recoil of just one of them could be quite different. A sample was searched again in other functionals. Three thresholds in r²SCAN were checked against electron-beam damage. A threshold's largest part is the energy to free an atom, which was checked by 24 elements' cohesive energies, without zero-point or spin–orbit terms. In r²SCAN those are a mean of 0.36 eV (6%) off, and the differences between elements 0.51 eV (25%), of which 94% have the right sign. The three thresholds meet the marks that were set beforehand, but those differences miss theirs, of 20%, so a comparison between elemental solids is rough."], "members": [{"member": "added Br: AlBr from atom 55, with 6 bonds to Al", "r²SCAN": 2.82}, {"member": "added Cl: AlCl from atom 59, with 4 bonds to Al and Cl", "note": "AlCl₃ leaves.", "r²SCAN": 2.23}, {"member": "added F: AlF from atom 51, with 5 bonds to Al and F", "r²SCAN": 5.5}, {"member": "added H: AlH from atom 53, with 6 bonds to Al", "r²SCAN": 3.54}, {"member": "added O: Al from atom 55, with 8 bonds to Al and O", "r²SCAN": 6.66}]}, {"quantity": "the frozen removal energy, in eV", "methods_and_checks": ["In VASP, on few k-points. The energy to take the kicked atoms far away with every atom frozen, theirs and the slab's, as single points on the r²SCAN structure. The slab and the free atoms are each neutral, and each the lowest that a few starting spins led to. The other methods start from r²SCAN's electronic states, and only rVV10 has long-range dispersion. Nothing relaxes, so it's more than a desorption energy. It can't be measured."], "members": [{"member": "added Br: AlBr from atom 55, with 6 bonds to Al", "r²SCAN": 2.43, "r²SCAN+rVV10": 2.74, "PBEsol": 2.59, "RPBE": 1.83}, {"member": "added Cl: AlCl from atom 59, with 4 bonds to Al and Cl", "r²SCAN": 2.96, "r²SCAN+rVV10": 3.18, "PBEsol": 2.99, "RPBE": 2.18}, {"member": "added F: AlF from atom 51, with 5 bonds to Al and F", "r²SCAN": 3.82, "r²SCAN+rVV10": 3.97, "PBEsol": 3.6, "RPBE": 2.83}, {"member": "added H: AlH from atom 53, with 6 bonds to Al", "r²SCAN": 3.17, "r²SCAN+rVV10": 3.34, "PBEsol": 3.35, "RPBE": 2.6}, {"member": "added O: Al from atom 55, with 8 bonds to Al and O", "r²SCAN": 6.25, "r²SCAN+rVV10": 6.43, "PBEsol": 6.26, "RPBE": 5.2}], "agreement": {"margin": 0.1, "all methods": {"on_each_member's_sign": {"agree": 5, "disagree": 0}, "on_each_pair's_order": {"agree": 10, "disagree": 0}}, "r²SCAN+rVV10 against r²SCAN": {"on_each_member's_sign": {"agree": 5, "disagree": 0}, "on_each_pair's_order": {"agree": 10, "disagree": 0}, "mean_difference": 0.206, "mean_absolute_difference_as_percent_of_the_mean_size": 5.5, "mean_absolute_difference_in_changes_between_members_as_percent_of_their_mean_size": 4.4}, "PBEsol against r²SCAN": {"on_each_member's_sign": {"agree": 5, "disagree": 0}, "on_each_pair's_order": {"agree": 10, "disagree": 0}, "mean_difference": 0.032, "mean_absolute_difference_as_percent_of_the_mean_size": 3.2, "mean_absolute_difference_in_changes_between_members_as_percent_of_their_mean_size": 11.2}, "RPBE against r²SCAN": {"on_each_member's_sign": {"agree": 5, "disagree": 0}, "on_each_pair's_order": {"agree": 10, "disagree": 0}, "mean_difference": -0.798, "mean_absolute_difference_as_percent_of_the_mean_size": 21.4, "mean_absolute_difference_in_changes_between_members_as_percent_of_their_mean_size": 15.9}}}]}